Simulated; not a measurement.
{"formula": "FeBO3", "space_group": "R-3c", "property": "the optical frequencies, with the atoms that move in each", "method": {"name": "lattice dynamics at Γ, starting from the crystal as relaxed in r²SCAN0", "program": "our DFT code", "run_in": "r²SCAN0", "as_run": ["Our DFT code calculated the vibrations at Γ from displacements in r²SCAN0, for the relaxed crystal, in its magnetic order. The force constants come from a coarser k-mesh than usual, on which soft polar vibrations come out too soft."], "in_general": "The harmonic frequencies at the zone centre of the primitive cell are calculated in the ground state's own method and magnetic order, for a metal or an insulator. They leave out the longitudinal shift, anharmonicity and the rest of the zone, so they can't show that a crystal is stable. Against 15 or more crystals' measurements, r²SCAN's and HSE06's highest frequency was typically 2 or 3% off, more if soft. Our DFT code gives the force constants, or VASP the forces on displaced atoms, from which our own scripts take them. The scripts impose the crystal's symmetry and the acoustic sum rule, and find the modes."}, "notes": ["Our DFT code calculated the vibrations at Γ from displacements in r²SCAN0, for the relaxed crystal, in its magnetic order. The force constants come from a coarser k-mesh than usual, on which soft polar vibrations come out too soft."], "values": {"lowest_optical_vibration_at_Γ_in_cm⁻¹": 233, "highest_vibration_at_Γ_without_the_longitudinal_shift_in_cm⁻¹": 1271}, "structure": {"cell": {"a": 4.599, "c": 14.431}, "sites": [["Fe", "6b", 0, 0, 0], ["B", "6a", 0, 0, 0.25], ["O", "18e", 0.2977, 0, 0.25]], "relaxed_in": "r²SCAN0", "starting_structure": "a measured one from the Crystallography Open Database"}, "notes_on_the_results": {"notes": ["Optical vibrations at Γ in cm⁻¹, each with the element that has the largest share of its kinetic energy: 233 (×2, 70% Fe), 245 (49% O), 281 (×2, 52% O), 282 (×2, 86% O), 342 (100% Fe), 359 (×2, 61% O), 377 (79% O), 407 (×2, 98% O), 417 (86% O), 527 (75% O), 662 (×2, 92% O), 678 (×2, 91% O), 717 (77% B), 770 (54% B), 959 (100% O), 965 (100% O), 1253 (×2, 75% B), 1271 (×2, 76% B). In a polar crystal these are the transverse frequencies.", "Each element's frequency in cm⁻¹, if one of its atoms moved in every primitive cell, all in step, with the other atoms held, as a root mean square over sites and directions: Fe 261, B 985 and O 609. The root mean square of all the frequencies at Γ, with the three acoustic ones as zero, is 656 cm⁻¹."]}, "run_times": {"this_calculation": ["Our DFT code, r²SCAN0 finite-difference Γ-point phonons with their ground state (10 atoms, 4×4×4 k-mesh, spin-polarised): 6.7 min on 16 vCPUs (AMD EPYC)."]}}